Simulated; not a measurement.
{"material": "amorphous Zr₀.₉Zn₀.₁O₁.₉ on GaN", "family": "amorphous insulators on GaN and silicon carbide", "design": {"channel": "GaN", "host": "Zr", "guest": "Zn", "share": 0.1, "nitrogen": 0}, "what": "one cell of amorphous Zr₀.₉Zn₀.₁O₁.₉", "formula": "Zn4Zr32O68", "method": "Quenched from the melt with the learned potential PET-MAD, which also gave the vibrations, and relaxed with its cell in r²SCAN (our DFT code). The gap with vibrations is from one snapshot, so its difference from the gap at rest is noisy. A gap is at Γ. It passes over one filled level for every 20 anions, and up to as many empty ones that are spread over fewer than ten atoms. The optical permittivity is from r²SCAN in VASP.", "check_against_measurements": {"summary": "Barriers for holes were compared with 18 photoemission values from three groups, mostly of simple oxides on GaN. A change of insulator within one group's values was 0.63 eV off, against 1.03 eV for predicting no change, but among the metal oxides alone it was hardly better than predicting no change. Barriers for electrons failed the same check (1.6 eV off, no better than no change), and oxynitrides, the interface's own dipole and the other properties are unchecked.", "properties": {"barrier for holes": {"bar": "missed, with an error in a change of 0.63 eV, where 0.5 was allowed and predicting no change gives 1.03", "least_change_taken_as_resolved": "0.65 eV"}}, "failed": {"barrier for electrons": "an error in a change of 1.63 eV, against a bar of 0.50 and 1.60 for predicting no change"}}, "known_limit": "Against 12 measured cases on GaN and SiC, ten of this method's conduction edges were within about 0.8 eV, as often high as low. MgO's was about 3 eV too low, and that of an oxide of Al and Ti 1.5 eV too high. So a change in the barrier for electrons between insulators was no better than predicting none.", "caveats": ["By our own rule, a cell is partly crystallised if its cations' strongest Bragg peak is over half a perfect crystal's. Glassy ones have 0.15 to 0.4 of it, and some lie between.", "The hybrid's gaps of these glasses can miss those of real films by about 2 eV either way. Silica's is 9.9 eV against a measured 8.9 (Afanas'ev and Stesmans, 2000), and MgO's barriers on GaN are 2.3 eV for holes and 0.1 for electrons, against a measured 1.2 and 2.8 (Supardan and colleagues, 2019)."], "quench_ps": 14.4, "partly_crystallised": false, "density_g_cm3": 5.285, "optical_permittivity_zz": 4.451, "gap_ev": {"r2scan": 4.084, "hse06": 5.185, "dielectric_dependent_pbe0": 5.71, "dielectric_dependent_pbe0_with_vibrations": 5.409}, "cations": {"Zn": {"anions_around": 4.0, "median_bond_angstrom": 1.999}, "Zr": {"anions_around": 6.438, "median_bond_angstrom": 2.122}}, "largest_force_left_ev_angstrom": 0.052, "structure_from_learned_potential": {"lattice_angstrom": [[11.014, 0.0, 0.0], [0.0, 11.014, 0.0], [0.0, 0.0, 11.014]], "sites_fractional": [["O", 0.9093, 0.6967, 0.6836], ["Zr", 0.2883, 0.3898, 0.2461], ["Zr", 0.4672, 0.6845, 0.2408], ["O", 0.1088, 0.987, 0.4858], ["Zr", 0.7627, 0.0293, 0.5004], ["O", 0.4688, 0.4333, 0.8808], ["O", 0.4357, 0.6318, 0.4271], ["Zr", 0.2203, 0.1212, 0.12], ["O", 0.1809, 0.9519, 0.6994], ["O", 0.4942, 0.1588, 0.8227], ["Zr", 0.239, 0.6152, 0.4608], ["O", 0.5687, 0.4528, 0.5811], ["O", 0.9319, 0.8639, 0.0077], ["O", 0.7073, 0.1154, 0.6776], ["Zr", 0.1677, 0.3385, 0.6076], ["Zr", 0.3637, 0.2868, 0.8299], ["O", 0.3666, 0.3721, 0.6544], ["O", 0.6704, 0.5947, 0.7614], ["Zr", 0.3197, 0.7972, 0.7571], ["O", 0.9287, 0.2574, 0.2627], ["O", 0.7856, 0.32, 0.901], ["Zr", 0.8315, 0.9793, 0.9093], ["O", 0.97, 0.5309, 0.8378], ["O", 0.6376, 0.0468, 0.3661], ["O", 0.3617, 0.7046, 0.0857], ["O", 0.6455, 0.5916, 0.2733], ["O", 0.4145, 0.9446, 0.6571], ["O", 0.8616, 0.5201, 0.442], ["O", 0.3512, 0.6302, 0.8267], ["O", 0.8259, 0.4197, 0.6812], ["Zr", 0.9311, 0.9427, 0.1896], ["Zr", 0.7352, 0.7638, 0.6576], ["Zr", 0.1009, 0.4626, 0.9443], ["O", 0.6677, 0.5173, 0.0321], ["O", 0.9999, 0.3448, 0.0301], ["O", 0.6272, 0.9135, 0.5838], ["O", 0.4123, 0.2436, 0.2886], ["Zr", 0.6799, 0.528, 0.4481], ["O", 0.853, 0.0774, 0.0842], ["Zr", 0.8434, 0.2432, 0.7135], ["O", 0.2717, 0.7251, 0.2986], ["O", 0.9121, 0.1312, 0.8515], ["O", 0.3024, 0.7476, 0.5767], ["O", 0.3585, 0.2122, 0.0175], ["O", 0.6026, 0.7556, 0.1137], ["Zr", 0.2813, 0.0552, 0.5758], ["Zn", 0.3747, 0.555, 0.9898], ["O", 0.3468, 0.947, 0.4345], ["Zr", 0.9625, 0.44, 0.3093], ["Zr", 0.5702, 0.9974, 0.7538], ["Zr", 0.1432, 0.6556, 0.1669], ["O", 0.1677, 0.2671, 0.2084], ["Zr", 0.9882, 0.7324, 0.8716], ["Zr", 0.0413, 0.838, 0.6083], ["O", 0.5341, 0.022, 0.1504], ["Zr", 0.783, 0.4994, 0.8676], ["O", 0.5037, 0.7273, 0.6855], ["O", 0.2, 0.379, 0.8253], ["Zr", 0.4598, 0.0627, 0.3271], ["Zr", 0.4945, 0.545, 0.7299], ["O", 0.1468, 0.5189, 0.3037], ["O", 0.0982, 0.7493, 0.456], ["O", 0.0795, 0.8248, 0.2009], ["O", 0.4344, 0.9006, 0.8763], ["Zr", 0.1858, 0.8986, 0.3358], ["Zr", 0.6118, 0.4175, 0.1805], ["O", 0.034, 0.2447, 0.7], ["O", 0.8608, 0.8841, 0.5637], ["Zn", 0.9519, 0.5297, 0.6165], ["O", 0.8824, 0.1684, 0.5349], ["O", 0.2515, 0.1693, 0.7268], ["Zr", 0.4591, 0.3285, 0.4828], ["Zr", 0.8492, 0.2643, 0.0829], ["O", 0.3093, 0.9966, 0.2159], ["Zn", 0.4872, 0.8151, 0.0066], ["Zr", 0.4778, 0.8029, 0.5131], ["Zr", 0.088, 0.0843, 0.8], ["O", 0.3102, 0.4248, 0.4305], ["O", 0.8042, 0.4304, 0.1929], ["O", 0.657, 0.6966, 0.5057], ["O", 0.0365, 0.3444, 0.4537], ["Zr", 0.7792, 0.6451, 0.1347], ["O", 0.6052, 0.3733, 0.3679], ["O", 0.2014, 0.1984, 0.4872], ["Zr", 0.0172, 0.1622, 0.399], ["O", 0.6569, 0.0407, 0.929], ["O", 0.7126, 0.8702, 0.8037], ["O", 0.5164, 0.84, 0.3301], ["O", 0.4414, 0.4899, 0.1862], ["Zn", 0.6515, 0.9028, 0.2288], ["O", 0.9621, 0.6003, 0.189], ["O", 0.6495, 0.2563, 0.1003], ["O", 0.8318, 0.6599, 0.9602], ["O", 0.2296, 0.4852, 0.0838], ["O", 0.0874, 0.0477, 0.2493], ["O", 0.1401, 0.0695, 0.9677], ["O", 0.8038, 0.8152, 0.2226], ["Zr", 0.5381, 0.1396, 0.0178], ["O", 0.1293, 0.5201, 0.5859], ["O", 0.8845, 0.0208, 0.3533], ["O", 0.1098, 0.6562, 0.9848], ["O", 0.4486, 0.1504, 0.5117], ["O", 0.971, 0.9186, 0.7856], ["O", 0.1323, 0.7422, 0.7526]]}, "structure_after_r2scan": {"lattice_angstrom": [[11.03, -0.163, 0.169], [-0.163, 11.074, -0.003], [0.169, -0.003, 10.985]], "sites_fractional": [["O", 0.9086, 0.6904, 0.6769], ["Zr", 0.2893, 0.3954, 0.2442], ["Zr", 0.4767, 0.6871, 0.2353], ["O", 0.1143, 0.9831, 0.4839], ["Zr", 0.764, 0.0298, 0.5046], ["O", 0.4691, 0.434, 0.8777], ["O", 0.4377, 0.6357, 0.4184], ["Zr", 0.2181, 0.1216, 0.1212], ["O", 0.1721, 0.9533, 0.7004], ["O", 0.4915, 0.1588, 0.8215], ["Zr", 0.2392, 0.6167, 0.4577], ["O", 0.5654, 0.4613, 0.5719], ["O", 0.905, 0.8415, 0.0307], ["O", 0.7008, 0.1198, 0.6728], ["Zr", 0.1658, 0.3404, 0.6129], ["Zr", 0.3625, 0.2844, 0.8293], ["O", 0.3635, 0.3732, 0.6537], ["O", 0.6685, 0.5892, 0.7569], ["Zr", 0.3196, 0.7924, 0.7553], ["O", 0.9382, 0.2455, 0.2652], ["O", 0.7967, 0.3168, 0.9033], ["Zr", 0.8213, 0.9638, 0.9199], ["O", 0.9733, 0.5283, 0.8449], ["O", 0.6383, 0.0548, 0.37], ["O", 0.3871, 0.7063, 0.0794], ["O", 0.6533, 0.5997, 0.2602], ["O", 0.4121, 0.9444, 0.6538], ["O", 0.8585, 0.5133, 0.4411], ["O", 0.3469, 0.6273, 0.8249], ["O", 0.829, 0.4141, 0.6844], ["Zr", 0.9325, 0.944, 0.1983], ["Zr", 0.7337, 0.7608, 0.6614], ["Zr", 0.1017, 0.4615, 0.9484], ["O", 0.6914, 0.5207, 0.0349], ["O", 0.0015, 0.3441, 0.0407], ["O", 0.6284, 0.9119, 0.5841], ["O", 0.4115, 0.2486, 0.2894], ["Zr", 0.6801, 0.5373, 0.4366], ["O", 0.8473, 0.068, 0.0896], ["Zr", 0.8435, 0.2387, 0.7209], ["O", 0.2705, 0.7227, 0.2909], ["O", 0.9024, 0.1135, 0.8492], ["O", 0.3058, 0.7455, 0.5737], ["O", 0.357, 0.2126, 0.0172], ["O", 0.6232, 0.7768, 0.1001], ["Zr", 0.2804, 0.0549, 0.5769], ["Zn", 0.3764, 0.5561, 0.9883], ["O", 0.3504, 0.949, 0.4319], ["Zr", 0.9591, 0.428, 0.3087], ["Zr", 0.5675, 0.999, 0.7513], ["Zr", 0.1279, 0.6533, 0.1717], ["O", 0.1725, 0.267, 0.2122], ["Zr", 0.9917, 0.7253, 0.8714], ["Zr", 0.0386, 0.8363, 0.6078], ["O", 0.5387, 0.028, 0.1513], ["Zr", 0.7853, 0.4965, 0.8606], ["O", 0.5036, 0.726, 0.6821], ["O", 0.2001, 0.3741, 0.8315], ["Zr", 0.4619, 0.0714, 0.3265], ["Zr", 0.4924, 0.5446, 0.7255], ["O", 0.1387, 0.5166, 0.3038], ["O", 0.1002, 0.7468, 0.4583], ["O", 0.0768, 0.8237, 0.2054], ["O", 0.4308, 0.9005, 0.8733], ["Zr", 0.1918, 0.8978, 0.3328], ["Zr", 0.6177, 0.4209, 0.1746], ["O", 0.0341, 0.2446, 0.7119], ["O", 0.8627, 0.8891, 0.5764], ["Zn", 0.9493, 0.5276, 0.6047], ["O", 0.8922, 0.1607, 0.5453], ["O", 0.2505, 0.166, 0.7321], ["Zr", 0.4546, 0.3342, 0.4785], ["Zr", 0.8465, 0.2581, 0.0884], ["O", 0.3122, 0.0022, 0.2136], ["Zn", 0.4992, 0.8236, 0.9994], ["Zr", 0.482, 0.8058, 0.5095], ["Zr", 0.0831, 0.0811, 0.806], ["O", 0.3077, 0.43, 0.4277], ["O", 0.8003, 0.3978, 0.2059], ["O", 0.6619, 0.7018, 0.5034], ["O", 0.0344, 0.3426, 0.4564], ["Zr", 0.7829, 0.6816, 0.1139], ["O", 0.5991, 0.3839, 0.3618], ["O", 0.2003, 0.2, 0.4954], ["Zr", 0.0228, 0.1608, 0.4039], ["O", 0.6548, 0.0439, 0.9247], ["O", 0.7019, 0.8702, 0.8037], ["O", 0.5207, 0.8412, 0.3249], ["O", 0.4458, 0.4913, 0.1794], ["Zn", 0.6583, 0.9204, 0.2348], ["O", 0.9489, 0.5957, 0.1843], ["O", 0.6451, 0.2603, 0.0903], ["O", 0.8198, 0.67, 0.9285], ["O", 0.2292, 0.4912, 0.0856], ["O", 0.0917, 0.0447, 0.2527], ["O", 0.1275, 0.0679, 0.9757], ["O", 0.8013, 0.8229, 0.2468], ["Zr", 0.5352, 0.1409, 0.014], ["O", 0.1296, 0.5187, 0.5869], ["O", 0.8877, 0.0216, 0.3611], ["O", 0.1103, 0.6592, 0.9886], ["O", 0.4451, 0.1563, 0.5099], ["O", 0.9683, 0.9039, 0.8053], ["O", 0.1328, 0.74, 0.7474]]}, "run_times": ["r²SCAN and HSE06 on the channel's crystal in our DFT code (4 atoms): 11 s on 16 vCPUs (Intel Xeon).", "melt, quench and vibrations of the glass with PET-MAD, 6 runs (104 atoms): 1,054 to 2,416 s each on 4 vCPUs (AMD EPYC, Intel Xeon).", "r²SCAN relaxation of the glass in our DFT code, 6 runs (104 atoms): 164 to 324 s each on 16 vCPUs (AMD EPYC, Intel Xeon).", "levels of the glass in our DFT code, once with HSE06 and twice with dielectric-dependent PBE0, 6 runs (104 atoms): 260 to 695 s each on 16 vCPUs (AMD EPYC, Intel Xeon).", "melt and quench of the insulator on the channel with PET-MAD, 10 runs (284 atoms): 1,395 to 2,410 s each on 16 vCPUs (AMD EPYC).", "r²SCAN relaxation of the stack in our DFT code, 10 runs (374 atoms): 320 to 895 s each on 16 vCPUs (AMD EPYC, Intel Xeon)."]}